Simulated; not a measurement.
{"formula": "CsKMoSe4", "space_group": "P2_1/m", "property": "effective masses", "method": {"name": "r²SCAN+rVV10 without spin–orbit coupling or phonons, as the bare bands' conductivity masses, averaged over each edge's carriers at 300 K", "program": "The DFT code and BoltzTraP2 26.3.1", "known_error": "In our tests against HSE06 with spin–orbit coupling, r²SCAN's mean masses were 8% off for the electrons of 12 semiconductors and 13% off for the holes of nine, which were mostly too light."}, "notes": ["A carrier's mass is the harmonic mean over directions.", "The distance to the next band is the least at one k-point, among the states within 0.1 eV of the edge.", "Coordinates of k are in the reciprocal axes of the conventional cell.", "The remaining notes are on the crystal's structure and ground state.", "The gap in r²SCAN+rVV10 is typically 20 to 30% too narrow, by our tests."], "structure": {"cell": {"a": 6.678, "b": 7.214, "c": 10.099, "beta": 107.34}, "sites": [["Cs", "2e", 0.2542, 0.25, 0.392], ["K", "2e", 0.6903, 0.25, 0.9859], ["Mo", "2e", 0.1221, 0.25, 0.7828], ["Se", "2e", 0.1978, 0.25, 0.0234], ["Se", "2e", 0.7643, 0.25, 0.675], ["Se", "4f", 0.271, 0.5078, 0.7147]], "relaxed_in": "r²SCAN+rVV10", "starting_structure": "a calculated one from the Alexandria database"}, "values": {"electron_mass_mₑ": 2.1, "electron_masses_by_direction_mₑ": {"along b": 1.0, "at 11° from the normal to the ab plane": 4.2, "at 11° from a": 5.0}, "electron_density_of_states_mass_mₑ": 3.5, "effective_density_of_conduction_states_at_300_K_per_cm3": 1.6e+20, "conduction_bottom_at": "near k = (0.13, 0, 0.11)", "distance_to_the_next_conduction_band_eV": 0.04, "hole_mass_mₑ": 1.0, "hole_masses_by_direction_mₑ": {"along b": 0.53, "at 3° from a": 0.98, "at 3° from the normal to the ab plane": 31}, "hole_density_of_states_mass_mₑ": 2.3, "effective_density_of_valence_states_at_300_K_per_cm3": 8.9e+19, "valence_top_at": "zone-boundary point k = (0.5, 0, −0.5)", "distance_to_the_next_valence_band_eV": 0.01}, "ground_state": {"method": "r²SCAN+rVV10", "program": "dft", "energy_above_hull_meV_per_atom": 2, "magnetic_order": "none"}, "run_times": {"this_property": ["r²SCAN+rVV10 single point with band energies, 5 runs (14 atoms, 24 k-points): from 13 s (bands at 39 k-points) to 49 s (bands at 320 k-points) on 16 vCPUs, summing to 2.5 min.", "r²SCAN+rVV10 single point with band energies, 2 runs (14 atoms, 24 k-points): 18 s (bands at 1 k-point) and 29 s (bands at 5 k-points) on 4 vCPUs (Intel Xeon).", "BoltzTraP2, band interpolation and Boltzmann transport (14 atoms, 8 bands, 531 irreducible k-points): 18 s on 4 vCPUs (AMD EPYC).", "Together these used 44 vCPU-minutes."]}}